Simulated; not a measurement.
{"formula": "Ta2Nb3Ru2", "space_group": "C2/m", "property": "plasma frequency and Fermi velocity", "method": {"name": "r²SCAN", "program": "The DFT code and BoltzTraP2 26.3.1", "known_error": "In our tests on 28 metals, its plasma frequencies missed the measured ones by 13% in the median and were mostly too high, most of all in the magnets Fe and FeSn, at 1.7 and 2.6 times the measured."}, "notes": ["BoltzTraP2 interpolated the bands from 3596 irreducible k-points. The sums over the Fermi surface are at 300 K, without spin–orbit coupling. The plasma frequency is Drude's, unscreened. All electrons are taken to have one mean free path λ, which isn't calculated. Correlations that make electrons heavier are left out."], "values": {"plasma_frequency_eV": 4.65, "rms_fermi_velocity_1e5_m_per_s": 5.25, "resistivity_times_mean_free_path_1e-16_ohm_m2": 13.1, "lowest_plasma_frequency_eV": 4.36, "highest_plasma_frequency_eV": 4.81, "resistivity_times_mean_free_path_along_best_axis_1e-16_ohm_m2": 12.2, "resistivity_times_mean_free_path_along_worst_axis_1e-16_ohm_m2": 15.0}, "structure": {"cell": {"a": 10.247, "b": 3.189, "c": 7.211, "beta": 98.84}, "sites": [["Ta", "4i", 0.1375, 0, 0.4296], ["Nb", "2a", 0, 0, 0], ["Nb", "4i", 0.2846, 0, 0.8557], ["Ru", "4i", 0.4289, 0, 0.2905]], "relaxed_in": "r²SCAN", "starting_structure": "a calculated one from the Alexandria database"}, "ground_state": {"method": "r²SCAN", "program": "dft", "energy_above_hull_meV_per_atom": 25, "magnetic_order": "none"}, "notes_on_the_results": {"notes": ["The plasma frequency is 4.81 eV along b, 4.75 at 7° from the normal to the bc plane and 4.36 at 7° from c, with a root mean square of 4.65. On their own k-mesh, these sums have 0.50 states per eV and atom at the Fermi level.", "The resistivity times λ is 12.2 × 10⁻¹⁶ Ω m² along b, 12.4 along a and 15.0 normal to the ab plane, with a harmonic mean of 13.1."]}, "run_times": {"this_property": ["r²SCAN single point with band energies, 9 runs (7 atoms, 432 k-points): from 6 s (bands at 208 k-points) to 20 s (bands at 1,411 k-points) on 16 vCPUs (AMD EPYC), summing to 1.9 min.", "BoltzTraP2, band interpolation and Boltzmann transport, 3 runs (7 atoms, 6 bands): from 6 s (208 irreducible k-points) to 12 s (1,411 irreducible k-points) on 4 vCPUs (Intel Xeon), summing to 24 s.", "BoltzTraP2, band interpolation and Boltzmann transport (7 atoms, 6 bands, 3,596 irreducible k-points): 30 s on 32 vCPUs (AMD EPYC).", "Together these used 48 vCPU-minutes."]}}